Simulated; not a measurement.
{"series": "Core levels after a step on several surfaces: Ni(iPr-amd)₂ binds at X–H and loses iPr-amd as HiPr-amd", "what_changes": "the surface", "about": "These values are gathered from the members' own records, and the series may have further members that aren't given here. A pair of members is compared in the methods that have both. The methods disagree on it if two put it in opposite orders, each by more than any stated margin, and it's otherwise too close to tell if one is within that margin. Signs are counted likewise. A percentage is null where the mean size is within the margin. Agreement between methods doesn't show that they're right.", "quantities": [{"quantity": "N 1s binding energy from the clean face's vacuum level, in eV", "methods_and_checks": ["Plane-wave PAW DFT in VASP 6.6.1, as the difference of total energies with and without a core hole, corrected on a surface for the hole's periodic images. Each functional takes the same structure, which r²SCAN+rVV10 in our DFT code relaxed, mostly from a learned potential's proposal. Each element's binding energies are tied to one measured line, so the functionals' agreement on their size shows little, and it's their changes between members that test them. The runs have a frozen core, and on our test molecules r²SCAN's 2p shifts of Al, Si, P and S were on average 6 to 7% larger than all-electron PySCF's, by up to 0.6 eV, and some metals' were off by as large a share or more. A small shift whose initial- and final-state parts nearly cancel can be off by a larger one. A member with unlike atoms of an element gives the sort that its note names. Unless the quantity names an element, that atom can be of another element from one member to the next, as the one that binds comes first. Outside metals each face has its own zero, its vacuum level, so a change of binding energy between faces includes that of their potentials, and spectra wouldn't show it as it stands. Members can differ in their site and coverage, and their own records have the known errors."], "members": [{"member": "Si(100)-(2×1), with one H on each dimer atom", "note": "1s of N in C8H18N2Ni, bonded to 2 C and Ni; its sort is unchecked against measurements", "r²SCAN": 402.44, "HSE06": 402.47, "PBEsol": 402.59}, {"member": "α-cristobalite SiO₂(101) with 4.9 single silanols per nm²", "note": "1s of N in C8H17N2Ni, bonded to 2 C and Ni; its sort is unchecked against measurements", "r²SCAN": 403.63, "HSE06": 403.63, "PBEsol": 403.85}], "agreement": {"margin": 0.1, "all methods": {"on_each_member's_sign": {"agree": 2, "disagree": 0}, "on_each_pair's_order": {"agree": 1, "disagree": 0}}, "HSE06 against r²SCAN": {"on_each_member's_sign": {"agree": 2, "disagree": 0}, "on_each_pair's_order": {"agree": 1, "disagree": 0}, "mean_difference": 0.015, "mean_absolute_difference_as_percent_of_the_mean_size": 0.0, "mean_absolute_difference_in_changes_between_members_as_percent_of_their_mean_size": 2.5}, "PBEsol against r²SCAN": {"on_each_member's_sign": {"agree": 2, "disagree": 0}, "on_each_pair's_order": {"agree": 1, "disagree": 0}, "mean_difference": 0.185, "mean_absolute_difference_as_percent_of_the_mean_size": 0.0, "mean_absolute_difference_in_changes_between_members_as_percent_of_their_mean_size": 5.9}}}, {"quantity": "C 1s binding energy from the clean face's vacuum level, in eV", "methods_and_checks": ["Plane-wave PAW DFT in VASP 6.6.1, as the difference of total energies with and without a core hole, corrected on a surface for the hole's periodic images. Each functional takes the same structure, which r²SCAN+rVV10 in our DFT code relaxed, mostly from a learned potential's proposal. Each element's binding energies are tied to one measured line, so the functionals' agreement on their size shows little, and it's their changes between members that test them. The runs have a frozen core, and on our test molecules r²SCAN's 2p shifts of Al, Si, P and S were on average 6 to 7% larger than all-electron PySCF's, by up to 0.6 eV, and some metals' were off by as large a share or more. A small shift whose initial- and final-state parts nearly cancel can be off by a larger one. A member with unlike atoms of an element gives the sort that its note names. Unless the quantity names an element, that atom can be of another element from one member to the next, as the one that binds comes first. Outside metals each face has its own zero, its vacuum level, so a change of binding energy between faces includes that of their potentials, and spectra wouldn't show it as it stands. Members can differ in their site and coverage, and their own records have the known errors."], "members": [{"member": "Si(100)-(2×1), with one H on each dimer atom", "note": "1s of C in C8H18N2Ni, bonded to H, N and 2 C; its sort is unchecked against measurements", "r²SCAN": 290.59, "HSE06": 290.59, "PBEsol": 290.62}, {"member": "α-cristobalite SiO₂(101) with 4.9 single silanols per nm²", "note": "1s of C in C8H17N2Ni, bonded to H, N and 2 C; the mean of 1 at 291.35 and 1 at 291.82 in r²SCAN; its sort is unchecked against measurements", "r²SCAN": 291.58, "HSE06": 291.64, "PBEsol": 291.64}], "agreement": {"margin": 0.1, "all methods": {"on_each_member's_sign": {"agree": 2, "disagree": 0}, "on_each_pair's_order": {"agree": 1, "disagree": 0}}, "HSE06 against r²SCAN": {"on_each_member's_sign": {"agree": 2, "disagree": 0}, "on_each_pair's_order": {"agree": 1, "disagree": 0}, "mean_difference": 0.03, "mean_absolute_difference_as_percent_of_the_mean_size": 0.0, "mean_absolute_difference_in_changes_between_members_as_percent_of_their_mean_size": 6.1}, "PBEsol against r²SCAN": {"on_each_member's_sign": {"agree": 2, "disagree": 0}, "on_each_pair's_order": {"agree": 1, "disagree": 0}, "mean_difference": 0.045, "mean_absolute_difference_as_percent_of_the_mean_size": 0.0, "mean_absolute_difference_in_changes_between_members_as_percent_of_their_mean_size": 3.0}}}, {"quantity": "shift from the substrate's own line, of a surface atom that the species has changed, in eV", "methods_and_checks": ["Plane-wave PAW DFT in VASP 6.6.1, as the difference of total energies with and without a core hole, corrected on a surface for the hole's periodic images. Each functional takes the same structure, which r²SCAN+rVV10 in our DFT code relaxed, mostly from a learned potential's proposal. Each element's binding energies are tied to one measured line, so the functionals' agreement on their size shows little, and it's their changes between members that test them. The runs have a frozen core, and on our test molecules r²SCAN's 2p shifts of Al, Si, P and S were on average 6 to 7% larger than all-electron PySCF's, by up to 0.6 eV, and some metals' were off by as large a share or more. A small shift whose initial- and final-state parts nearly cancel can be off by a larger one. A member with unlike atoms of an element gives the sort that its note names. Unless the quantity names an element, that atom can be of another element from one member to the next, as the one that binds comes first. Outside metals each face has its own zero, its vacuum level, so a change of binding energy between faces includes that of their potentials, and spectra wouldn't show it as it stands. Members can differ in their site and coverage, and their own records have the known errors."], "members": [{"member": "Si(100)-(2×1), with one H on each dimer atom", "note": "2p3/2 of surface Si bonded to 3 Si, and to Ni of the species; its sort is unchecked against measurements", "r²SCAN": -0.4, "HSE06": -0.46, "PBEsol": -0.33}, {"member": "α-cristobalite SiO₂(101) with 4.9 single silanols per nm²", "note": "1s of surface O bonded to Si, and to Ni of the species; its sort is unchecked against measurements", "r²SCAN": -1.75, "HSE06": -1.72, "PBEsol": -1.7}], "agreement": {"margin": 0.1, "all methods": {"on_each_member's_sign": {"agree": 2, "disagree": 0}, "on_each_pair's_order": {"agree": 1, "disagree": 0}}, "HSE06 against r²SCAN": {"on_each_member's_sign": {"agree": 2, "disagree": 0}, "on_each_pair's_order": {"agree": 1, "disagree": 0}, "mean_difference": -0.015, "mean_absolute_difference_as_percent_of_the_mean_size": 4.2, "mean_absolute_difference_in_changes_between_members_as_percent_of_their_mean_size": 6.7}, "PBEsol against r²SCAN": {"on_each_member's_sign": {"agree": 2, "disagree": 0}, "on_each_pair's_order": {"agree": 1, "disagree": 0}, "mean_difference": 0.06, "mean_absolute_difference_as_percent_of_the_mean_size": 5.6, "mean_absolute_difference_in_changes_between_members_as_percent_of_their_mean_size": 1.5}}}]}